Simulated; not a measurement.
{"formula": "Ca2PbGeCl8", "space_group": "P2/m", "property": "refractive index and optical absorption", "method": {"name": "r²SCAN with spin–orbit coupling, by independent particles, with the shift that would give HSE06's gap without the coupling, and without excitons, local fields or phonons", "program": "dft", "known_error": "In our tests it missed 15 measured gaps of compounds of Tl, Pb or Bi by 0.4 eV on average, mostly too low, and eight refractive indices were 4% too high."}, "notes": ["Each transition is smeared by 0.1 eV, which limits how well an onset is placed.", "In our tests on five halides of Tl or Pb, HSE06's gap with the coupling was 0.4 to 1.0 eV narrower than the measured one.", "The remaining notes are on the crystal's structure and ground state.", "Without spin–orbit coupling, the gap in r²SCAN+rVV10 of a halide of Tl or Pb is typically about 10% too narrow.", "With spin–orbit coupling a gap in r²SCAN+rVV10 is usually too narrow, so it needn't be nearer the real one than the gap without."], "structure": {"cell": {"a": 6.202, "b": 8.291, "c": 6.491, "beta": 90.1}, "sites": [["Ca", "2i", 0, 0.2566, 0], ["Pb", "1g", 0.5, 0, 0.5], ["Ge", "1h", 0.5, 0.5, 0.5], ["Cl", "2m", 0.236, 0, 0.1386], ["Cl", "2n", 0.2462, 0.5, 0.1617], ["Cl", "4o", 0.2524, 0.2675, 0.6558]], "relaxed_in": "r²SCAN+rVV10", "starting_structure": "a calculated one from the Alexandria database"}, "values": {"refractive_index_at_long_wavelengths": 1.91, "electronic_permittivity": 3.67, "refractive_index_at_589_nm": 1.97, "refractive_index_at_589_nm_by_polarisation": {"at 44° from a": 1.95, "at 44° from c": 1.97, "along b": 2.0}, "birefringence_at_long_wavelengths": 0.05, "birefringence_at_589_nm": 0.055, "abbe_number": 21, "onset_of_direct_absorption_at_1_per_μm_eV": 4.18, "onset_above_band_gap_eV": 0.42, "onset_of_direct_absorption_at_10_per_μm_eV": 4.54, "direct_absorption_at_589_nm_per_μm": 0, "efficiency_of_an_ideal_solar_cell_0.5_μm_thick_by_direct_absorption_percent": 0.0}, "ground_state": {"method": "r²SCAN+rVV10", "program": "dft", "energy_above_hull_meV_per_atom": 56, "magnetic_order": "none"}, "notes_on_the_results": {"notes": ["Every transition is moved up by 0.58 eV, which without the coupling would make the least direct gap 4.14 eV, as in HSE06. The coupling narrows r²SCAN's least direct gap by 0.38 eV, to 3.18 eV, which the shift makes 3.76 eV. It narrows r²SCAN's band gap by 0.38 eV, and the same change turns the 4.14 eV in HSE06 into 3.76 eV.", "Direct absorption that is under 1 per μm, but can still matter in a thick piece, begins at the least direct gap of 3.76 eV.", "Some polarisation reaches 1 per μm at 4.05 eV, and at 4.40 eV all of them do, a spread of 0.35 eV. The first polarisation lies at 20° from c and the last along b, 90° apart. In between, the strongest absorption falls back to 1.9 per μm, at 4.34 eV.", "Up to 11 eV, the mean ε₂, smoothed by 0.1 eV, has peaks of 4.0 at 5.4 eV and 4.9 at 7.3 eV.", "Without the coupling, by the same functional and shift, absorption would reach 1 per μm at 4.43 eV, which is 0.29 eV above its band gap of 4.14 eV; the spread between polarisations would be 0.63 eV; the index at 589 nm would be 1.96; the Abbe number would be 23.1; a film's efficiency would be 0.0%."]}, "run_times": {"this_property": ["r²SCAN single point, 2 runs (12 atoms): 14 s (36 k-points) and 27 s (108 k-points) on 4 vCPUs (Intel Xeon).", "r²SCAN single point with band energies (12 atoms, 36 k-points, bands at 75 k-points): 20 s on 16 vCPUs (Intel Xeon).", "r²SCAN single point with band energies (12 atoms, 36 k-points, bands at 5 k-points): 9 s on 4 vCPUs (Intel Xeon).", "HSE06 single point with band energies (12 atoms, 3×3×3 k-mesh, bands at 7 k-points): 23 s on 16 vCPUs (Intel Xeon).", "r²SCAN+SOC single point with band energies (12 atoms, 36 k-points, with a search for the band edges over many further k-points): 28 s on 16 vCPUs (Intel Xeon).", "r²SCAN+SOC single point with independent-particle optics (12 atoms, 32 k-points, 864-point k-mesh for the optics, 244 bands): 7.3 min on 16 vCPUs (Intel Xeon).", "r²SCAN single point with independent-particle optics (12 atoms, 32 k-points, 864-point k-mesh for the optics, 122 bands): 50 s on 16 vCPUs (Intel Xeon).", "r²SCAN single point with independent-particle optics (12 atoms, 60 k-points, 122 bands, k·p interpolation between the k-points): 83 s on 4 vCPUs (Intel Xeon).", "Together these used 2.6 vCPU-hours."]}}